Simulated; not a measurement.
{"formula": "Sr3WO6", "space_group": "R-3", "property": "point defect", "of": {"defect": "W on Sr's site"}, "method": {"name": "HSE06 supercell at one k-point, with the atoms held where r²SCAN left them after a search in PBEsol, and corrected for its size", "program": "VASP 6.6.1, with our DFT code for the band gap and the permittivities, and pydefect 0.10.1 for the correction"}, "notes": ["Charges from +4 to +2 were calculated, in a supercell of 60 atoms whose images lie 9.8 Å apart. There, at one mean-value k-point, away from Γ, VASP relaxed twelve defect structures with PBEsol, and then, with r²SCAN, the best at each charge that the defect held. A relaxation stops, often at its first step in the second functional, once it is predicted to gain under 4 meV more in the first or 8 meV in the second, and that gain is counted. One that runs out of steps may have up to 50 meV left. The size correction (after Kumagai and Oba) uses a static permittivity of 11.9 to 13.5 by axis.", "Where W has a partly filled d or f shell, its levels are less sure, since its structures and spins come from semilocal functionals, and a hybrid too can misplace such a shell.", "Each charge's spin was chosen at a k-point that splits degenerate levels, and in PBEsol unless another came close there, so a higher one may be the true one. Only the nearest neighbours are listed, so longer bonds may be left out.", "In such a compound of W, HSE06's gap may be too wide as well as too narrow, and the levels' depths err with it.", "The remaining notes are on the crystal's structure and ground state.", "In a wide-gap oxide of Ti, V, Nb, Ta, Mo or W, the gap in r²SCAN is typically 0 to 15% below the measured edge of absorption, by our tests."], "caution": "Some of these results are doubtful; see the notes after them.", "values": {"host_band_gap_eV": 4.73, "stable_charges": null, "transition_levels": [{"charges": "+4/+3", "above_valence_band_eV": 2.71, "below_conduction_band_eV": 2.02}, {"charges": "+3/+2", "above_valence_band_eV": 4.31, "below_conduction_band_eV": 0.43}, {"charges": "+2/+1", "above_valence_band_eV": null, "below_conduction_band_eV": null}, {"charges": "+1/0", "above_valence_band_eV": null, "below_conduction_band_eV": null}]}, "structure": {"cell": {"a": 9.828, "c": 11.479}, "sites": [["Sr", "18f", 0.0403, 0.2696, 0.2061], ["W", "3a", 0, 0, 0], ["W", "3b", 0, 0, 0.5], ["O", "18f", 0.0256, 0.1707, 0.9013], ["O", "18f", 0.0259, 0.1764, 0.4071]], "relaxed_in": "r²SCAN", "starting_structure": "a calculated one from the Alexandria database"}, "ground_state": {"method": "r²SCAN", "program": "our DFT code", "energy_above_hull_meV_per_atom": 22, "magnetic_order": "none"}, "notes_on_the_results": {"notes": ["VASP then ran HSE06 on three of the defect's structures and on the perfect cell, with the atoms held. Those are the states that were stable in r²SCAN or might become so, with any other spin that lay lowest in PBEsol but that neither of the two could hold, and the hybrid hasn't tested any other charge. The valence-band top is the perfect cell's highest level, moved by r²SCAN's step from its k-point to the true top, and the gap of 4.7 eV is HSE06's by our DFT code. These values leave out spin–orbit coupling, which narrows the ground state's gap by 0.06 eV.", "As the Fermi level rises through the gap, the defect's charge seems to go from +4 to +3, then +2, then +1, then 0. (+4/+3) lies 2.71 eV above the valence-band top and 2.02 eV below the conduction-band bottom. (+3/+2) lies 4.31 eV above the valence-band top and 0.43 eV below the conduction-band bottom. (+2/+1) isn't settled: at a charge of +1, a further electron may well be held like the one before it, but this method can't show by how much. (+1/0) isn't settled: at a charge of +1, a further electron may well be held like the one before it, but this method can't show by how much. It isn't known whether the defect can turn negative.", "Counting from the valence-band top, the study from r²SCAN's energies, in the same gap, has (+4/+3) at 2.82 eV; (+3/+2) at 4.07 eV; (+2/+1) not settled; (+1/0) not settled. Not all of that study's levels are settled.", "At a charge of +4, it has 6 O at 1.80 to 2.09 Å, where Sr had 6 O at 2.46 to 2.59 Å, and 2 O atoms have moved 0.7 to 0.8 Å towards the defect's site. At a charge of +3, with one unpaired electron and 76% of the atoms' spin on one W, it has 5 O at 1.84 to 2.07 Å, where Sr had 6 O at 2.46 to 2.59 Å (of which 1 O is now 3.40 Å away), and lies 0.5 Å off the site, and 2 O atoms have moved 0.7 to 0.9 Å towards the defect's site. At a charge of +2, with two unpaired electrons and 65% of the atoms' spin on one W, it has 6 O at 1.87 to 2.21 Å, where Sr had 6 O at 2.46 to 2.59 Å.", "In r²SCAN another spin lay about as low at a charge of +2. The hybrid may not have been run with that spin, so such a charge may be more stable than it seems here.", "The remaining notes are on the crystal's structure and ground state.", "The crystal lies 22 meV per atom above another structure of this formula, one from the Materials Project in space group P1."], "on_the_method": {"known_error": "This sort of defect wasn't checked systematically, but donors' levels deeper than 0.1 eV were 0.3 eV from measured ones on average, and anion vacancies' 0.5 eV."}}, "run_times": {"this_property": ["Our DFT code, r²SCAN single point (20 atoms, 32 k-points): 9 s on 4 vCPUs (Intel Xeon).", "Our DFT code, HSE06 single point with band energies (20 atoms, 3×3×3 k-mesh, bands at 1 k-point): 35 s on 16 vCPUs (AMD EPYC).", "Our DFT code, r²SCAN single point with band energies (20 atoms, 54 k-points, bands at 4 k-points): 16 s on 4 vCPUs (Intel Xeon).", "Our DFT code, r²SCAN DFPT Γ-point phonons, permittivity and Born charges with their ground state (20 atoms, 32 k-points, further k-points of its own for the field's response): 34 s on 16 vCPUs (AMD EPYC).", "pydefect, finite-size charge corrections, 19 runs: 2 to 3 s each on 4 vCPUs, summing to 39 s.", "Its runs, timed or not, include those on the perfect crystal, and the semilocal search for the defect's structures."]}}